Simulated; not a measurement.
{"formula": "K2Sn2Se5", "space_group": "C2/c", "property": "lattice thermal conductivity", "of": {"temperature_K": 600}, "method": {"name": "the phonons' Boltzmann equation with three-phonon, four-phonon and isotope scattering, and wave-like tunnelling between branches, on forces from r²SCAN+rVV10", "program": "The DFT code, phono3py 4.13 and FourPhonon 1.3, with our own scripts for the force constants", "known_error": "In our tests near 300 K, some in PBEsol, crystals that were too anharmonic for this method or had imaginary modes came out at 0.3 to 4 times the measured value."}, "notes": ["The crystal is taken as perfectly ordered, and any mixing of its elements on one kind of site, as in a solid solution, would usually lower the conductivity, and greatly if their masses differ widely.", "An element's sites are numbered in the order in which the structure lists them.", "Wavevectors q are in the reciprocal axes of the conventional cell.", "The values leave out spin–orbit coupling.", "The remaining notes are on the crystal's structure and ground state.", "The gap in r²SCAN+rVV10 is typically 20 to 30% too narrow, by our tests."], "caution": "Some of these results are doubtful; see the notes after them.", "structure": {"cell": {"a": 11.564, "b": 8.068, "c": 12.033, "beta": 108.19}, "sites": [["K", "8f", 0.2331, 0.1656, 0.3193], ["Sn", "8f", 0.0946, 0.3453, 0.941], ["Se", "4e", 0, 0.8282, 0.25], ["Se", "8f", 0.0205, 0.3622, 0.1219], ["Se", "8f", 0.1948, 0.042, 0.0394]], "relaxed_in": "r²SCAN+rVV10", "starting_structure": "a calculated one from the Materials Project"}, "values": {"conductivity_W_per_m_K": null}, "ground_state": {"method": "r²SCAN+rVV10", "program": "dft", "energy_above_hull_meV_per_atom": 0, "magnetic_order": "none"}, "notes_on_the_results": {"notes": ["The conductivity isn't settled, since at 600 K the calculated widths of its phonons are on average 9.9% of their frequencies, and we trust this perturbation theory only up to 8%. The fitted force constants give no imaginary phonon.", "The solution itself came to 0.40 W/(m K), as a mean over directions. That and the figures below may be far off, and count as no values. In our tests, crystals that were too anharmonic mostly came out at 0.4 to 0.9 times their measured conductivities, but CuI at 4 times. The force constants were fitted to the forces in 78 randomly displaced supercells, with Born charges found by perturbation theory with r²SCAN.", "By direction, the solution came to 0.41 W/(m K) along a, 0.31 along b and 0.48 along c.", "The heat capacity is 1.39 MJ/(m³ K). In displacements as large as classical thermal motion's, the cubic forces are 29% of the harmonic ones. The strongest bonds set that figure, which says little of a loosely held atom. Over all the modes, most of which carry little heat, the phonons' widths are on average 9.9% of their frequencies. Four-phonon collisions make 23% of the scattering of those that carry the heat.", "Half of the heat is carried by phonons below 23 cm⁻¹, and nine tenths below 81, in a spectrum that reaches 251 and whose widest gap runs from 152 to 171. Half is carried by free paths of over 8.0 nm, in modes that hold 0.46% of the heat capacity. Half is carried by phonons that are faster than 1.6 km/s, and half by those that live longer than 4.3 ps. These medians follow whichever modes still carry the heat, so more scattering can raise them.", "By frequency, in steps of 20 cm⁻¹ from zero, the shares of the heat are 40, 38, 8, 4, 2, 2 and 2%, with 4% above 140. By branch, counted from the lowest at each wavevector, the first 6 carry 24, 26, 25, 3, 5 and 1%, and the other 48 together 16%.", "These are the 8 modes with the largest shares of the heat on this mesh of 350 wavevectors, each with its number of equivalent wavevectors, its frequency, speed and lifetime, and their joint share: branch 1 at q = (1/5, 0, 0), ×2, 10 cm⁻¹, 2.0 km/s, 30 ps, 4.5%; branch 3 at q = (0, 0, 1/5), ×2, 20 cm⁻¹, 3.4 km/s, 11 ps, 4.3%; branch 2 at q = (0, 0, 1/5), ×2, 12 cm⁻¹, 2.0 km/s, 25 ps, 3.5%; branch 3 at q = (1/5, 0, −1/5), ×2, 23 cm⁻¹, 3.3 km/s, 8.4 ps, 3.4%; branch 3 at q = (1/5, 0, 0), ×2, 18 cm⁻¹, 3.0 km/s, 10 ps, 3.3%; branch 2 at q = (0, 1/7, 1/5), ×4, 17 cm⁻¹, 1.9 km/s, 9.4 ps, 2.3%; branch 3 at q = (0, 1/7, 1/5), ×4, 25 cm⁻¹, 2.8 km/s, 4.5 ps, 2.2%; branch 2 at q = (1/5, 1/7, 0), ×4, 15 cm⁻¹, 1.7 km/s, 12 ps, 2.2%. The modes nearest Γ also stand for the longer waves that the mesh misses, so their shares, and those of the lowest frequencies, depend on the mesh. The four-phonon rates are sampled at random, so the lifetime and share of a mode that is scattered mostly that way can be far off.", "It would be 17% higher without four-phonon scattering, the same with one isotope of each element, and the same by relaxation times. Tunnelling between modes gives 46% of it, or 0.19 W/(m K), which is left out of the shares of the heat above. Our own correction for the longest sound waves, which phono3py's mesh samples poorly, gives 10% of the conductivity. In grains of 100 nm, whose walls scatter every phonon, it is 0.37 W/(m K), or 92% as much. That includes 0.19 W/(m K) of tunnelling, which was calculated again with the walls' scattering added to the modes' widths. Of the heat in those grains, tunnelling aside, half is carried below 25 cm⁻¹ and nine tenths below 90, and the lowest three branches carry 71%. With tunnelling, the conductivity within such a grain is 0.38 W/(m K) along a, 0.30 along b and 0.44 along c. Tunnelling isn't calculated again for the mean values without four-phonon scattering and with one isotope of each element, but is held at 0.19 W/(m K).", "By the fitted force constants, the lowest optical mode at Γ is 40 cm⁻¹, moving the atoms mostly along a, with 59% of its kinetic energy on Se (32% on Se2 and 27% on Se3) and 34% on Sn; and the lowest mode of the waves that double the cell, at q = (1/2, 1/2, 0), is 23 cm⁻¹, with 57% of its kinetic energy on Se (29% on Se2 and 18% on Se3) and 36% on Sn. Under 40 cm⁻¹ the fit can be off by tens of cm⁻¹, and can hide a weak instability. A mode can be low because its atoms are heavy, so these shares needn't show which atom is held most loosely.", "At 600 K its phonons are strongly damped. Heat then also shifts their frequencies, which is left out, and can change the value by a third or more.", "A separate calculation of its harmonic spectrum, by frozen waves, found no imaginary mode at its own wavevectors."]}, "run_times": {"this_property": ["Drawing of randomly displaced supercells: 2 s on 4 vCPUs (AMD EPYC).", "r²SCAN+rVV10 single point, 82 runs: from 12 s (54 atoms, 4 k-points) to 62 s (90 atoms, 8 k-points) on 16 vCPUs, summing to 36 min.", "r²SCAN DFPT permittivity and Born charges with their ground state (18 atoms, 48 k-points, further k-points of its own for the field's response): 87 s on 16 vCPUs (AMD EPYC).", "phono3py and FourPhonon, phonon Boltzmann transport with three-phonon scattering and randomly sampled four-phonon processes, after a fit of force constants to given forces (18 atoms, 350 three-phonon q-points): 4.9 min on 16 vCPUs (AMD EPYC).", "Together these used 11 vCPU-hours."]}}